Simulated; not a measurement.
{"formula": "WGe2", "space_group": "Pnma", "property": "shifts of the vibrations at Γ with pressure", "method": {"name": "harmonic modes at Γ, from force constants by perturbation theory in r²SCAN, in cells with 2% less and more volume, with the shape and atoms relaxed", "program": "The DFT code, with our own scripts for the modes and their slopes", "known_error": "In our only test on a metal, Sb, the slope was nearly twice the measured one, while in 14 insulators without moments, half of 62 measured slopes, all under 10 cm⁻¹ per GPa, were met within 0.4."}, "notes": ["A Grüneisen parameter is −d ln ν/d ln V, and a slope is that times the frequency over the bulk modulus, both at zero pressure and 0 K.", "In our tests, two codes' Grüneisen parameters differed by up to 0.15 for lines above 170 cm⁻¹, and mostly by up to 0.4 for those from 90 to 150, and none under 90 was compared. For a line near 90 cm⁻¹ that pressure softens fast, they were −5.9 and −4.4.", "In our tests on 20 non-magnetic metals in r²SCAN, 1.5 times the k-points along each axis changed the highest line's Grüneisen parameter by 3% or less in 18, and by 10 and 14% in the other two.", "The k-points can move a metal's low modes far: in our tests a denser mesh raised one by half in one metal, and made a large imaginary one real in another.", "The values leave out spin–orbit coupling."], "caution": "Some of these results are doubtful; see the notes after them.", "values": {"highest_mode_slope_cm-1_per_GPa": 2.5, "highest_mode_gruneisen_parameter": 1.6, "least_gruneisen_parameter_of_modes_from_50_cm-1": 0.8, "modes": [{"frequency_cm-1": 105, "symmetry": "B1u", "allowed_in": "infrared", "gruneisen_parameter": 0.8, "slope_cm-1_per_GPa": 0.5, "kinetic_energy_and_motion": "Ge 53%, W 47%"}, {"frequency_cm-1": 108, "symmetry": "Au", "allowed_in": "neither Raman nor infrared", "gruneisen_parameter": 1.6, "slope_cm-1_per_GPa": 0.9, "kinetic_energy_and_motion": "Ge 51%, W 49%"}, {"frequency_cm-1": 119, "symmetry": "B1g", "allowed_in": "Raman", "gruneisen_parameter": 1.3, "slope_cm-1_per_GPa": 0.8, "kinetic_energy_and_motion": "W 76%, Ge 24%"}, {"frequency_cm-1": 123, "symmetry": "Ag", "allowed_in": "Raman", "gruneisen_parameter": 1.2, "slope_cm-1_per_GPa": 0.8, "kinetic_energy_and_motion": "W 72%, Ge 28%"}, {"frequency_cm-1": 130, "symmetry": "Ag", "allowed_in": "Raman", "gruneisen_parameter": 1.3, "slope_cm-1_per_GPa": 0.9, "kinetic_energy_and_motion": "W 68%, Ge 32%"}, {"frequency_cm-1": 133, "symmetry": "B3g", "allowed_in": "Raman", "gruneisen_parameter": 2.0, "slope_cm-1_per_GPa": 1.5, "kinetic_energy_and_motion": "W 91%"}, {"frequency_cm-1": 142, "symmetry": "B3u", "allowed_in": "infrared", "gruneisen_parameter": 1.6, "slope_cm-1_per_GPa": 1.2, "kinetic_energy_and_motion": "Ge 76%, W 24%"}, {"frequency_cm-1": 151, "symmetry": "B2g", "allowed_in": "Raman", "gruneisen_parameter": 1.7, "slope_cm-1_per_GPa": 1.4, "kinetic_energy_and_motion": "W 64%, Ge 36%"}, {"frequency_cm-1": 163, "symmetry": "B1u", "allowed_in": "infrared", "gruneisen_parameter": 1.6, "slope_cm-1_per_GPa": 1.4, "kinetic_energy_and_motion": "Ge 89%"}, {"frequency_cm-1": 168, "symmetry": "Au", "allowed_in": "neither Raman nor infrared", "gruneisen_parameter": 2.0, "slope_cm-1_per_GPa": 1.9, "kinetic_energy_and_motion": "Ge 71%, W 29%"}, {"frequency_cm-1": 172, "symmetry": "B3u", "allowed_in": "infrared", "gruneisen_parameter": 1.66, "slope_cm-1_per_GPa": 1.6, "kinetic_energy_and_motion": "Ge 56%, W 44%"}, {"frequency_cm-1": 179, "symmetry": "Ag", "allowed_in": "Raman", "gruneisen_parameter": 1.82, "slope_cm-1_per_GPa": 1.8, "kinetic_energy_and_motion": "Ge 99%"}, {"frequency_cm-1": 180, "symmetry": "B1u", "allowed_in": "infrared", "gruneisen_parameter": 2.19, "slope_cm-1_per_GPa": 2.2, "kinetic_energy_and_motion": "W 54%, Ge 46%; stretches W–Ge"}, {"frequency_cm-1": 185, "symmetry": "B2g", "allowed_in": "Raman", "gruneisen_parameter": 1.83, "slope_cm-1_per_GPa": 1.9, "kinetic_energy_and_motion": "W 79%, Ge 21%"}, {"frequency_cm-1": 187, "symmetry": "B3g", "allowed_in": "Raman", "gruneisen_parameter": 2.01, "slope_cm-1_per_GPa": 2.0, "kinetic_energy_and_motion": "Ge 96%"}, {"frequency_cm-1": 187, "symmetry": "B2u", "allowed_in": "infrared", "gruneisen_parameter": 1.52, "slope_cm-1_per_GPa": 1.6, "kinetic_energy_and_motion": "Ge 90%"}, {"frequency_cm-1": 192, "symmetry": "Au", "allowed_in": "neither Raman nor infrared", "gruneisen_parameter": 1.8, "slope_cm-1_per_GPa": 1.9, "kinetic_energy_and_motion": "Ge 78%, W 22%"}, {"frequency_cm-1": 193, "symmetry": "B1g", "allowed_in": "Raman", "gruneisen_parameter": 1.96, "slope_cm-1_per_GPa": 2.1, "kinetic_energy_and_motion": "Ge 85%, W 15%; stretches W–Ge"}, {"frequency_cm-1": 197, "symmetry": "B3u", "allowed_in": "infrared", "gruneisen_parameter": 1.74, "slope_cm-1_per_GPa": 1.9, "kinetic_energy_and_motion": "W 57%, Ge 43%"}, {"frequency_cm-1": 198, "symmetry": "B2g", "allowed_in": "Raman", "gruneisen_parameter": 1.77, "slope_cm-1_per_GPa": 1.9, "kinetic_energy_and_motion": "Ge 93%"}, {"frequency_cm-1": 205, "symmetry": "B2u", "allowed_in": "infrared", "gruneisen_parameter": 1.94, "slope_cm-1_per_GPa": 2.2, "kinetic_energy_and_motion": "Ge 66%, W 34%; stretches W–Ge"}, {"frequency_cm-1": 207, "symmetry": "Ag", "allowed_in": "Raman", "gruneisen_parameter": 2.04, "slope_cm-1_per_GPa": 2.3, "kinetic_energy_and_motion": "Ge 70%, W 30%; stretches W–Ge"}, {"frequency_cm-1": 213, "symmetry": "B2g", "allowed_in": "Raman", "gruneisen_parameter": 1.36, "slope_cm-1_per_GPa": 1.6, "kinetic_energy_and_motion": "Ge 57%, W 43%"}, {"frequency_cm-1": 232, "symmetry": "B3u", "allowed_in": "infrared", "gruneisen_parameter": 1.91, "slope_cm-1_per_GPa": 2.4, "kinetic_energy_and_motion": "Ge 90%; stretches W–Ge and Ge–Ge"}, {"frequency_cm-1": 244, "symmetry": "B2g", "allowed_in": "Raman", "gruneisen_parameter": 1.5, "slope_cm-1_per_GPa": 2.0, "kinetic_energy_and_motion": "Ge 94%"}, {"frequency_cm-1": 246, "symmetry": "Ag", "allowed_in": "Raman", "gruneisen_parameter": 1.64, "slope_cm-1_per_GPa": 2.2, "kinetic_energy_and_motion": "Ge 80%, W 20%; stretches W–Ge"}, {"frequency_cm-1": 249, "symmetry": "B1g", "allowed_in": "Raman", "gruneisen_parameter": 1.78, "slope_cm-1_per_GPa": 2.4, "kinetic_energy_and_motion": "Ge 91%; stretches Ge–Ge and W–Ge"}, {"frequency_cm-1": 252, "symmetry": "B3g", "allowed_in": "Raman", "gruneisen_parameter": 1.59, "slope_cm-1_per_GPa": 2.2, "kinetic_energy_and_motion": "Ge 95%; stretches Ge–Ge"}, {"frequency_cm-1": 253, "symmetry": "B1u", "allowed_in": "infrared", "gruneisen_parameter": 1.6, "slope_cm-1_per_GPa": 2.2, "kinetic_energy_and_motion": "Ge 99%"}, {"frequency_cm-1": 263, "symmetry": "B3u", "allowed_in": "infrared", "gruneisen_parameter": 1.39, "slope_cm-1_per_GPa": 2.0, "kinetic_energy_and_motion": "Ge 91%; stretches W–Ge"}, {"frequency_cm-1": 276, "symmetry": "B1u", "allowed_in": "infrared", "gruneisen_parameter": 1.62, "slope_cm-1_per_GPa": 2.5, "kinetic_energy_and_motion": "Ge 69%, W 31%; stretches W–Ge"}, {"frequency_cm-1": 279, "symmetry": "B2g", "allowed_in": "Raman", "gruneisen_parameter": 1.55, "slope_cm-1_per_GPa": 2.4, "kinetic_energy_and_motion": "Ge 98%; stretches Ge–Ge"}, {"frequency_cm-1": 282, "symmetry": "Ag", "allowed_in": "Raman", "gruneisen_parameter": 1.6, "slope_cm-1_per_GPa": 2.5, "kinetic_energy_and_motion": "Ge 91%; stretches Ge–Ge and W–Ge"}], "bulk_modulus_GPa": 183, "percent_change_of_axes_for_1_percent_of_volume": {"a": 0.38, "b": 0.36, "c": 0.26}}, "structure": {"cell": {"a": 6.377, "b": 3.466, "c": 8.539}, "sites": [["W", "4c", 0.2486, 0.25, 0.1706], ["Ge", "4c", 0.0645, 0.25, 0.8685], ["Ge", "4c", 0.1337, 0.25, 0.4598]], "relaxed_in": "r²SCAN", "starting_structure": "a calculated one from the Materials Project"}, "ground_state": {"method": "r²SCAN", "program": "dft", "energy_above_hull_meV_per_atom": 69, "magnetic_order": "none"}, "notes_on_the_results": {"notes": ["If it's really a metal, free electrons largely hide the infrared lines.", "A separate calculation of its harmonic spectrum, by frozen waves, found no imaginary mode at its own wavevectors.", "The remaining notes are on the crystal's structure and ground state.", "Learned potentials relaxed some other structures of this formula and put them higher, and DFT didn't calculate them, so one may still be lower."]}, "run_times": {"this_property": ["r²SCAN relaxation in a fixed cell, 6 runs (12 atoms, 490 k-points): from 17 s (2 steps) to 27 s (5 steps) on 16 vCPUs (AMD EPYC), summing to 2.2 min.", "r²SCAN DFPT Γ-point phonons with their ground state, 3 runs (12 atoms, 490 k-points): 17 to 19 min each on 16 vCPUs (AMD EPYC), summing to 56 min.", "Together these used 15 vCPU-hours."]}}